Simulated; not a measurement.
{"formula": "PrPt3B", "space_group": "P4mm", "property": "shifts of the vibrations at Γ with pressure", "method": {"name": "harmonic modes at Γ, from force constants by perturbation theory in r²SCAN, in cells with 2% less and more volume, with the shape and atoms relaxed", "program": "Our DFT code, with our own scripts for the modes and their slopes", "known_error": "In our only test on a metal, Sb, the slope was nearly twice the measured one, while in 14 insulators without moments, half of 62 measured slopes, all under 10 cm⁻¹ per GPa, were met within 0.4."}, "notes": ["A Grüneisen parameter is −d ln ν/d ln V, and a slope is that times the frequency over the bulk modulus, both at zero pressure and 0 K.", "In our tests, two codes' Grüneisen parameters differed by up to 0.15 for lines above 170 cm⁻¹, and mostly by up to 0.4 for those from 90 to 150, and none under 90 was compared. For a line near 90 cm⁻¹ that pressure softens fast, they were −5.9 and −4.4.", "In our tests on 20 non-magnetic metals in r²SCAN, 1.5 times the k-points along each axis changed the highest line's Grüneisen parameter by 3% or less in 18, and by 10 and 14% in the other two.", "The k-points can move a metal's low modes far: in our tests a denser mesh raised one by half in one metal, and made a large imaginary one real in another.", "Our tests of these vibrations against measurement had no crystal with a partly filled 4f shell in the core.", "The values leave out spin–orbit coupling.", "The remaining notes are on the crystal's structure and ground state.", "Pr is calculated as trivalent, with its 4f electrons held in the core, so their moment and levels are left out. Its PAW file is pslibrary's, regenerated with an added f projector that was set by agreement with VASP.", "The ground state's values with spin–orbit coupling are our DFT code's without it, plus the changes that VASP finds in r²SCAN, since our DFT code can't add it with our PAW files that hold 4f electrons in the core."], "caution": "Some of these results are doubtful; see the notes after them.", "values": {"highest_mode_slope_cm-1_per_GPa": 5.1, "highest_mode_gruneisen_parameter": 1.67, "least_gruneisen_parameter_of_modes_from_50_cm-1": 1.6, "modes": [{"frequency_cm-1": 81, "symmetry": "E", "allowed_in": "Raman and infrared", "gruneisen_parameter": 2.7, "slope_cm-1_per_GPa": 1.2, "kinetic_energy_and_motion": "Pt 74%, Pr 25%"}, {"frequency_cm-1": 88, "symmetry": "A1", "allowed_in": "Raman and infrared", "gruneisen_parameter": 3.4, "slope_cm-1_per_GPa": 1.6, "kinetic_energy_and_motion": "Pr 70%, Pt 29%"}, {"frequency_cm-1": 126, "symmetry": "B1", "allowed_in": "Raman", "gruneisen_parameter": 1.6, "slope_cm-1_per_GPa": 1.1, "kinetic_energy_and_motion": "Pt 100%"}, {"frequency_cm-1": 135, "symmetry": "E", "allowed_in": "Raman and infrared", "gruneisen_parameter": 2.2, "slope_cm-1_per_GPa": 1.6, "kinetic_energy_and_motion": "Pt 81%, Pr 18%"}, {"frequency_cm-1": 148, "symmetry": "A1", "allowed_in": "Raman and infrared", "gruneisen_parameter": 2.5, "slope_cm-1_per_GPa": 2.0, "kinetic_energy_and_motion": "Pt 89%"}, {"frequency_cm-1": 157, "symmetry": "E", "allowed_in": "Raman and infrared", "gruneisen_parameter": 2.3, "slope_cm-1_per_GPa": 1.9, "kinetic_energy_and_motion": "Pt 62%, Pr 37%"}, {"frequency_cm-1": 409, "symmetry": "E", "allowed_in": "Raman and infrared", "gruneisen_parameter": 2.26, "slope_cm-1_per_GPa": 5.1, "kinetic_energy_and_motion": "B 97%; stretches Pt–B"}, {"frequency_cm-1": 560, "symmetry": "A1", "allowed_in": "Raman and infrared", "gruneisen_parameter": 1.67, "slope_cm-1_per_GPa": 5.1, "kinetic_energy_and_motion": "B 97%; stretches Pt–B"}], "bulk_modulus_GPa": 182, "percent_change_of_axes_for_1_percent_of_volume": {"a": 0.32, "c": 0.36}}, "structure": {"cell": {"a": 4.036, "c": 5.092}, "sites": [["Pr", "1a", 0, 0, 0], ["Pt", "1b", 0.5, 0.5, 0.116], ["Pt", "2c", 0.5, 0, 0.5165], ["B", "1b", 0.5, 0.5, 0.7028]], "relaxed_in": "r²SCAN", "starting_structure": "a measured one from the Crystallography Open Database"}, "ground_state": {"method": "r²SCAN", "program": "our DFT code", "energy_above_hull_meV_per_atom": 0, "magnetic_order_without_4f_moments": "none"}, "notes_on_the_results": {"notes": ["If it's really a metal, free electrons largely hide the infrared lines.", "A separate calculation of its harmonic spectrum, by frozen waves, found no imaginary mode at its own wavevectors."]}, "run_times": {"this_property": ["Our DFT code, r²SCAN relaxation in a fixed cell, 5 runs (5 atoms, 1,008 k-points): from 23 s to 50 s (both of those: 4 steps) on 4 vCPUs, summing to 2.8 min.", "Our DFT code, r²SCAN DFPT Γ-point phonons with their ground state, 3 runs (5 atoms, 1,008 k-points): 2.4 to 5.5 min each on 16 vCPUs, summing to 11 min.", "Together these used 3.0 vCPU-hours."]}}